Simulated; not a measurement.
{"formula": "WMo3", "space_group": "Cm", "property": "orbital make-up of the electronic states", "method": {"name": "r²SCAN, with Löwdin's projections of the states", "program": "our DFT code", "known_error": "In our tests on 61 crystals, our DFT code and VASP agreed within 0.05 eV on a centre and 1 point on a share nine times in ten, but another choice of orbitals often changes a share by 10 to 60% of itself, and typically moves a centre by 0.1 eV, or by 0.3 for an early metal's d and 0.7 for a metal's p."}, "notes": ["Our DFT code projects the states on free atoms' orbitals, made orthogonal by Löwdin's method, and our own script averages over energy, so counts and shares are approximate.", "A shell's centre is the mean energy of the middle 80% of its filled states, over all its element's atoms, and its marks are the means around their 10% and 90% points. Its count includes its share of the bonds, so a formally empty shell has one too.", "Energies are from the Fermi level, and states are counted down to −17 eV. A shell may have gaps between its marks, so its centre is a mean and needn't be a level. Weight in a distant band can pull a mark far out, and the centre too.", "Densities of states are of both spins, and are converged to about 5%, except beside narrow peaks and in dips. Those at the Fermi level are averaged over about 0.1 eV, so beside a steep edge they take in its tail.", "The rest of the states lies in shells that aren't named, such as most elements' outer s, or in no orbital, as between the atoms. Most metals' empty p shells aren't projected on, so their neighbours' counts and shares take in part of that weight.", "These states are calculated without spin–orbit coupling, which would split W 5d."], "structure": {"cell": {"a": 8.927, "b": 8.926, "c": 6.306, "beta": 90}, "sites": [["W", "2a", 0, 0, 0], ["W", "2a", 0.0001, 0, 0.5004], ["W", "2a", 0.2505, 0, 0.2505], ["W", "2a", 0.5005, 0, 0], ["Mo", "2a", 0.2504, 0, 0.7502], ["Mo", "2a", 0.5004, 0, 0.5004], ["Mo", "2a", 0.7501, 0, 0.2505], ["Mo", "2a", 0.7502, 0, 0.7501], ["Mo", "4b", 0.0003, 0.2501, 0.2504], ["Mo", "4b", 0.0003, 0.2502, 0.7501], ["Mo", "4b", 0.2503, 0.2502, 0.0001], ["Mo", "4b", 0.2503, 0.2502, 0.5004]], "relaxed_in": "r²SCAN", "starting_structure": "a calculated one from the Alexandria database"}, "values": {"filled_shells": {"W 5d": {"electrons_per_atom": 4.8, "centre_eV": -3.09, "lower_mark_eV": -5.0, "upper_mark_eV": -1.2}, "Mo 4d": {"electrons_per_atom": 5.2, "centre_eV": -3.02, "lower_mark_eV": -4.9, "upper_mark_eV": -1.2}}, "states_at_the_fermi_level_per_eV_per_atom": 0.47, "mean_states_per_eV_per_atom_in_ranges_from_the_fermi_level": {"−1.5 to 0 eV": 0.54, "−0.3 to 0 eV": 0.46, "0 to 0.3 eV": 0.51, "0 to 1.5 eV": 0.88}, "shares_at_the_fermi_level_percent": {"Mo 4d": 70, "W 5d": 18, "the rest": 12}, "states_at_the_fermi_level_per_eV_per_atom_of_its_element": {"W 5d": 0.34, "Mo 4d": 0.44}}, "ground_state": {"method": "r²SCAN", "program": "our DFT code", "energy_above_hull_meV_per_atom": 4, "magnetic_order": "none"}, "notes_on_the_results": {"notes": ["Within 1.5 eV of the Fermi level the density of states, per eV and atom and averaged over about 0.1 eV, is highest (1.24) at +1.40 eV. Within 1.5 eV of the Fermi level it is lowest (0.39) at −0.60 eV."]}, "run_times": {"this_property": ["Our DFT code, r²SCAN single point with density of states (16 atoms, 6×6×6 k-mesh, 11×11×11 k-mesh for the density of states): 2.9 min on 16 vCPUs (AMD EPYC)."]}}